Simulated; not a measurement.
{"formula": "Zr3GaN", "space_group": "Cmcm", "property": "relaxed structure and formation energy", "method": {"name": "r²SCAN", "program": "dft", "known_error": "On compounds other than oxides and halides in our tests, it missed measured formation enthalpies by 0.06 eV per atom and volumes by 1.6% on average. Its competing phases and elements may have used one too. Put on one zero, their energies agreed within 0.13 meV per atom in nine of ten, but about one magnetic run in fifty ended in another state."}, "notes": ["A learned potential took the relaxation's first steps, and DFT finished it. No distortion of lower symmetry was looked for, except any that an order of spins or orbitals brings, so the crystal may be unstable against one.", "The hull is built from a list of measured and predicted phases of these elements, in the same method. Most of those were relaxed by a learned potential and then loosely by DFT, which in a few left the potential's cell as it was.", "In our tests the cohesive energies of 22 transition metals missed by 0.4 eV per atom on average, and a compound carries its elements' errors in proportion.", "The states at the Fermi level are averaged over about 0.1 eV.", "A label such as Zr1 counts that element's sites, in the structure's order.", "The formation energy is relative to ω-Zr (lower in r²SCAN than its usual form), α-Ga and N₂ molecules.", "Our list of phases has no other structure of this formula, so none was compared."], "values": {"formation_energy_eV_per_atom": -1.188, "energy_above_hull_meV_per_atom": 0, "cohesive_energy_eV_per_atom": 6.13, "band_gap_eV": 0.0, "states_at_fermi_level_per_eV_per_atom": 0.52, "unenhanced_sommerfeld_coefficient_mJ_per_K2_per_mol_of_atoms": 1.23, "density_g_per_cm3": 6.92, "volume_Å3_per_atom": 17.16, "magnetic_order": "none", "dimensions_of_bonding": 3, "is_polar": false, "nearest_neighbours_Å": {"Zr–N": 2.27, "Zr–Ga": 2.81}, "neighbours": {"Zr1": "2 N at 2.29 Å (151° apart), 3 Ga (2 at 2.81 and 1 at 3.46 Å) and 10 Zr (4 at 3.20, 4 at 3.25 and 2 at 3.40 Å)", "Zr2": "2 N at 2.27 Å (97° apart), 3 Ga (2 at 2.86 and 1 at 2.96 Å) and 10 Zr at 3.02 to 3.59 Å", "Ga": "9 Zr (8 at 2.81 to 2.96 and 1 at 3.46 Å) and 2 Ga at 3.40 Å", "N": "6 Zr (4 at 2.27 and 2 at 2.29 Å) [NZr₆ octahedron, angles 83 to 97°]"}, "lowest_mixture_of_other_formulas": [{"formula": "Zr10Ga6N", "space_group": "P-31m", "share_of_atoms": 0.425, "formation_energy_eV_per_atom": -0.792, "structure_is_by_analogy": true}, {"formula": "Zr4GaN2", "space_group": "Cmcm", "share_of_atoms": 0.35, "formation_energy_eV_per_atom": -1.371, "structure_is_from": "Alexandria"}, {"formula": "Zr2N", "space_group": "P4_2/mnm", "share_of_atoms": 0.225, "formation_energy_eV_per_atom": -1.38, "structure_is_from": "the Materials Project"}], "energy_above_that_mixture_meV_per_atom": -61}, "structure": {"cell": {"a": 3.399, "b": 11.408, "c": 8.849}, "sites": [["Zr", "4c", 0, 0.0509, 0.25], ["Zr", "8f", 0, 0.3729, 0.0471], ["Ga", "4c", 0, 0.7472, 0.25], ["N", "4a", 0, 0, 0]], "relaxed_in": "r²SCAN", "before_relaxation": {"source": "a calculated one, made by putting other elements into a structure from the Materials Project or the Crystallography Open Database and relaxing it with the learned potential PET-OMat", "space_group": "Cmcm", "cell": {"a": 3.396, "b": 11.398, "c": 8.912}, "sites": [["Zr", "4c", 0, 0.0475, 0.25], ["Zr", "8f", 0, 0.3728, 0.0454], ["Ga", "4c", 0, 0.7469, 0.25], ["N", "4a", 0, 0, 0]]}}, "notes_on_the_results": {"notes": ["The relaxed crystal is itself among the listed phases, one built by analogy with a form of Zr₃AlN.", "No lower state came from starting with parallel spins."]}, "run_times": {"relaxation_and_ground_state": ["r²SCAN single point, 5 runs (10 atoms): from 9 s (180 k-points, light settings) to 20 s (576 k-points) on 4 vCPUs (AMD EPYC), summing to 73 s.", "r²SCAN relaxation, 2 runs (10 atoms): 9 s (576 k-points, 4 steps) and 12 s (288 k-points, 5 steps) on 16 vCPUs (AMD EPYC).", "r²SCAN single point with band energies (10 atoms, 288 k-points, bands at 242 k-points): 11 s on 16 vCPUs (AMD EPYC).", "Together these used 13 vCPU-minutes."]}}